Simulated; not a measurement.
{"formula": "Rb2KPaF8", "space_group": "I-4m2", "property": "orbital make-up of the electronic states", "method": {"name": "r²SCAN, with Löwdin's projections of the states", "program": "our DFT code", "known_error": "In our tests on 61 crystals, our DFT code and VASP agreed within 0.05 eV on a centre and 1 point on a share nine times in ten, but another choice of orbitals often changes a share by 10 to 60% of itself, and typically moves a centre by 0.1 eV, or by 0.3 for an early metal's d and 0.7 for a metal's p."}, "notes": ["Our DFT code projects the states on free atoms' orbitals, made orthogonal by Löwdin's method, and our own script averages over energy, so counts and shares are approximate.", "A shell's centre is the mean energy of the middle 80% of its filled states, over all its element's atoms, and its marks are the means around their 10% and 90% points. Its count includes its share of the bonds, so a formally empty shell has one too.", "What a shell has below the lowest energy that is counted, as in the 2s bands of N, O and F, is left out, so its count can be short.", "Energies are from the valence-band top, and states are counted down to −12 eV, or −17 for Rb 4p and K 3p. A shell may have gaps between its marks, so its centre is a mean and needn't be a level. Weight in a distant band can pull a mark far out, and the centre too.", "In reality the 5f states of Pa are much changed by spin–orbit coupling and by correlation, which are left out, so their figures are only a rough guide.", "The shares of the highest filled and the lowest empty state are means over any states that are degenerate with them. Those within 0.3 eV can differ, since a flatter band nearby can outweigh that state.", "The rest of the states lies in shells that aren't named, such as most elements' outer s, or in no orbital, as between the atoms. Most metals' empty p shells aren't projected on, so their neighbours' counts and shares take in part of that weight.", "The d shell of Pa is wide enough to take in part of the neighbours' states, so its weight in the filled states can be too high.", "These states are calculated without spin–orbit coupling, which would split Rb 4p.", "The remaining notes are on the crystal's structure and ground state.", "Few compounds of Pa have been made, so a missing competing phase is likelier than usual.", "Where empty 5f levels set the gap, that in r²SCAN can be far narrower than a hybrid functional's, and we haven't tested it against measurement.", "With spin–orbit coupling a gap in r²SCAN is usually too narrow, so it needn't be nearer the real one than the gap without."], "structure": {"cell": {"a": 6.147, "c": 11.865}, "sites": [["Rb", "2a", 0, 0, 0], ["Rb", "2c", 0, 0.5, 0.25], ["K", "2b", 0, 0, 0.5], ["Pa", "2d", 0, 0.5, 0.75], ["F", "16j", 0.2055, 0.2896, 0.642]], "relaxed_in": "r²SCAN", "starting_structure": "a calculated one from the Alexandria database"}, "values": {"filled_shells": {"Rb 4p": {"electrons_per_atom": 6.0, "centre_eV": -6.39, "lower_mark_eV": -6.6, "upper_mark_eV": -5.8}, "K 3p": {"electrons_per_atom": 6.0, "centre_eV": -9.26, "lower_mark_eV": -9.3, "upper_mark_eV": -9.2}, "Pa 6d": {"electrons_per_atom": 1.3, "centre_eV": -2.37, "lower_mark_eV": -2.7, "upper_mark_eV": -2.2}, "Pa 5f": {"electrons_per_atom": 1.3, "centre_eV": -1.34, "lower_mark_eV": -1.8, "upper_mark_eV": -0.6}, "F 2p": {"electrons_per_atom": 5.5, "centre_eV": -1.13, "lower_mark_eV": -2.4, "upper_mark_eV": -0.2}}, "shares_within_0.3_eV_of_the_valence_band_top_percent": {"F 2p": 99, "the rest": 1}, "shares_within_0.3_eV_of_the_conduction_band_bottom_percent": {"Pa 5f": 90, "F 2p": 8, "the rest": 2}, "shares_of_the_highest_filled_state_percent": {"F 2p": 100}, "shares_of_the_lowest_empty_state_percent": {"Pa 5f": 91, "F 2p": 7, "the rest": 3}}, "ground_state": {"method": "r²SCAN", "program": "our DFT code", "energy_above_hull_meV_per_atom": 3, "magnetic_order": "none"}, "notes_on_the_results": {"notes": ["The highest energy at which Rb 4p holds most of the states is −6.23 eV, and the next band begins 3.65 eV above that. The highest energy at which K 3p holds most of the states is −9.23 eV, and the next band begins 2.60 eV above that."]}, "run_times": {"this_property": ["Our DFT code, r²SCAN single point with density of states (12 atoms, 5×5×5 k-mesh, 10×10×10 k-mesh for the density of states): 21 s on 16 vCPUs (AMD EPYC)."]}}